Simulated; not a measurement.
{"formula": "Mg2CdTe3", "space_group": "Cc", "property": "point defect", "of": {"defect": "Cd on Mg's site", "site": ["Mg", "4a", 0, 0.0831, 0]}, "method": {"name": "HSE06 supercell at one k-point, with the atoms held where r²SCAN+rVV10 left them after a search in PBEsol, and corrected for its size", "program": "VASP 6.6.1, with our DFT code for the band gap and the permittivities, and pydefect 0.10.1 for the correction", "known_error": "This sort of defect wasn't checked systematically, but donors' levels deeper than 0.1 eV were 0.3 eV from measured ones on average, and anion vacancies' 0.5 eV."}, "notes": ["Charges from +2 to −2 were calculated, in a supercell of 48 atoms whose images lie 12.1 Å apart. There, at one mean-value k-point, away from Γ, VASP relaxed 14 defect structures with PBEsol, and then, with r²SCAN+rVV10, the best at each charge that the defect held. A relaxation stops, often at its first step in the second functional, once it is predicted to gain under 4 meV more in the first or 8 meV in the second, and that gain is counted. One that runs out of steps may have up to 50 meV left. The size correction (after Kumagai and Oba) uses a static permittivity of 8.1 to 8.2 by axis. Of two sites it is on the one that is lowest at a charge of 0, by 0.00 eV in PBEsol. Its other charges were started only there, and on another site its levels may differ.", "An electron that might trap itself beside it wasn't sought. Only the nearest neighbours are listed, so longer bonds may be left out.", "The remaining notes are on the crystal's structure and ground state.", "The gap in r²SCAN+rVV10 is typically 20 to 30% too narrow, by our tests.", "With spin–orbit coupling a gap in r²SCAN+rVV10 is usually too narrow, so it needn't be nearer the real one than the gap without."], "caution": "Some of these results are doubtful; see the notes after them.", "values": {"host_band_gap_eV": 2.71, "stable_charges": [0], "transition_levels": []}, "structure": {"cell": {"a": 7.914, "b": 13.713, "c": 7.921, "beta": 109.45}, "sites": [["Mg", "4a", 0, 0.0831, 0], ["Mg", "4a", 0.0017, 0.2495, 0.5001], ["Cd", "4a", 0.0016, 0.4161, 1.0007], ["Te", "4a", 0.3733, 0.0853, 0.122], ["Te", "4a", 0.3748, 0.2524, 0.6272], ["Te", "4a", 0.3806, 0.4166, 0.1272]], "relaxed_in": "r²SCAN+rVV10", "starting_structure": "a calculated one from the Alexandria database"}, "ground_state": {"method": "r²SCAN+rVV10", "program": "our DFT code", "energy_above_hull_meV_per_atom": 2, "magnetic_order": "none"}, "notes_on_the_results": {"notes": ["VASP then ran HSE06 on one of the defect's structures and on the perfect cell, with the atoms held. Those are the states that were stable in r²SCAN or might become so, and the hybrid hasn't tested any other charge. The valence-band top is the perfect cell's highest level, moved by r²SCAN's step from its k-point to the true top, and the gap of 2.7 eV is HSE06's by our DFT code. These values leave out spin–orbit coupling, which narrows the ground state's gap by 0.26 eV.", "The defect is neutral at every Fermi level, with no level found in the gap. No positive state was found to be stable in the gap. No negative state was found to be stable in the gap.", "Counting from the valence-band top, the study from r²SCAN+rVV10's energies, in the same gap, has no level in the gap.", "At a charge of 0, it has 4 Te at 2.81 Å, where Mg had 4 Te at 2.78 Å.", "HSE06 often makes so wide a gap too narrow, by a few tenths of an eV or, in the widest, by over 2 eV, so levels may lie further from one edge or both than is given, and one just inside the true gap may be missed."]}, "run_times": {"this_property": ["Our DFT code, r²SCAN single point, 2 runs (12 atoms): 36 s (3×3×3 k-mesh) and 56 s (96 k-points) on 4 vCPUs (Intel Xeon Platinum 8488C).", "Our DFT code, r²SCAN single point with band energies, 3 runs (12 atoms): from 12 s (3×3×3 k-mesh, bands at 5 k-points) to 37 s (3×3×3 k-mesh, bands at 80 k-points) on 4 vCPUs (AMD EPYC), summing to 81 s.", "Our DFT code, HSE06 single point with band energies (12 atoms, 3×3×3 k-mesh, bands at 1 k-point): 86 s on 16 vCPUs (AMD EPYC).", "Our DFT code, r²SCAN DFPT Γ-point phonons, permittivity and Born charges with their ground state (12 atoms, 36 k-points, further k-points of its own for the field's response): 77 s on 16 vCPUs (AMD EPYC).", "pydefect, finite-size charge corrections, 14 runs: 2 to 3 s each on 4 vCPUs (AMD EPYC), summing to 35 s.", "Its runs, timed or not, include those on the perfect crystal, and the semilocal search for the defect's structures."]}}